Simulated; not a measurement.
{"formula": "La2Pd2Al", "space_group": "P4/mbm", "property": "Bader charges", "method": {"name": "r²SCAN, with Bader's analysis of the density", "program": "our DFT code", "known_error": "In our tests on over 100 crystals, our DFT code's and VASP's mean charges of an element differed by 0.01 e in the median, and by about 0.3 e at most, in perchlorates, where our DFT code's match a calculation with all the electrons."}, "notes": ["A Bader charge is not an oxidation state: in a salt it's usually smaller, and in an alloy it also counts how the atoms share the space.", "Our own script averages the atoms' charges, and gives any maximum of the density on a bond between two like atoms of a non-metal or metalloid to those atoms.", "Electrons between the atoms, as in an electride, count as an atom's unless the density has a maximum there."], "caution": "The crystal's structure or ground state is in some doubt; see the notes after the results.", "structure": {"cell": {"a": 7.673, "c": 4.053}, "sites": [["La", "4g", 0.1782, 0.6782, 0], ["Pd", "4h", 0.3683, 0.8683, 0.5], ["Al", "2b", 0, 0, 0.5]], "relaxed_in": "r²SCAN", "starting_structure": "a calculated one from the Alexandria database"}, "values": {"mean_charges_e": {"La": 1.4, "Pd": -1.28, "Al": -0.23}, "mean_basin_volumes_Å3": {"La": 22.3, "Pd": 25.2, "Al": 24.5}}, "ground_state": {"method": "r²SCAN", "program": "our DFT code", "energy_above_hull_meV_per_atom": 55, "magnetic_order": "none"}, "notes_on_the_results": {"notes": ["The remaining notes are on the crystal's structure and ground state.", "Another structure of this formula, one from Alexandria in space group C2/c, lies 39 meV per atom below the crystal."]}, "run_times": {"this_property": ["Our DFT code, r²SCAN single point with Bader charges (10 atoms, 384 k-points): 32 s on 4 vCPUs (Intel Xeon)."]}}